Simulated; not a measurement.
{"formula": "Hg2TeS", "space_group": "I-42d", "property": "Bader charges", "method": {"name": "r²SCAN+rVV10, with Bader's analysis of the density", "program": "our DFT code", "known_error": "In our tests on over 100 crystals, our DFT code's and VASP's mean charges of an element differed by 0.01 e in the median, and by about 0.3 e at most, in perchlorates, where our DFT code's match a calculation with all the electrons."}, "notes": ["A Bader charge is not an oxidation state: in a salt it's usually smaller, and in an alloy it also counts how the atoms share the space.", "Our own script averages the atoms' charges, and gives any maximum of the density on a bond between two like atoms of a non-metal or metalloid to those atoms.", "Electrons between the atoms, as in an electride, count as an atom's unless the density has a maximum there.", "The values leave out spin–orbit coupling."], "caution": "The crystal's structure or ground state is in some doubt; see the notes after the results.", "structure": {"cell": {"a": 6.211, "c": 12.378}, "sites": [["Hg", "8d", 0.2844, 0.25, 0.125], ["Te", "4a", 0, 0, 0], ["S", "4b", 0, 0, 0.5]], "relaxed_in": "r²SCAN+rVV10", "starting_structure": "a calculated one from the Alexandria database"}, "values": {"mean_charges_e": {"Hg": 0.38, "Te": -0.17, "S": -0.59}, "mean_basin_volumes_Å3": {"Hg": 27.4, "Te": 38.1, "S": 26.5}}, "ground_state": {"method": "r²SCAN+rVV10", "program": "our DFT code", "energy_above_hull_meV_per_atom": 35, "magnetic_order": "none"}, "notes_on_the_results": {"notes": ["The remaining notes are on the crystal's structure and ground state.", "Learned potentials relaxed some other structures of this formula and put them higher, and DFT didn't calculate them, so one may still be lower.", "The ground state's bands, in r²SCAN+rVV10, touch or overlap only slightly, and that functional can close a real gap."]}, "run_times": {"this_property": ["Our DFT code, r²SCAN+rVV10 single point with Bader charges (8 atoms, 392 k-points): 48 s on 4 vCPUs (AMD EPYC)."]}}